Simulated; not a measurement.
{"formula": "HgHfS2", "space_group": "P3m1", "property": "band gap", "method": {"name": "HSE06, without phonons or spin–orbit coupling, but for the values that name the coupling", "program": "dft", "known_error": "In our tests on 27 semiconductors to which it gave under 1 eV, HSE06 missed the measured gap by 0.2 eV on average."}, "notes": ["The change that spin–orbit coupling makes to the gap is from HSE06 made self-consistent with it.", "The remaining notes are on the crystal's structure and ground state.", "Another structure of this formula, one from Alexandria in space group P2, lies 9 meV per atom below the crystal."], "caution": "The crystal's structure or ground state is in some doubt; see the notes after the results.", "values": {"band_gap_eV": 0.3, "gap_type": "indirect", "valence_top_at": "K", "conduction_bottom_at": "M", "least_direct_gap_eV": 0.61, "least_direct_gap_at": "M", "band_gap_with_spin_orbit_eV": 0.31, "least_direct_gap_with_spin_orbit_eV": 0.61}, "structure": {"cell": {"a": 3.593, "c": 9.106}, "sites": [["Hg", "1a", 0, 0, 0], ["Hf", "1b", "1/3", "2/3", 0.4783], ["S", "1a", 0, 0, 0.6383], ["S", "1c", "2/3", "1/3", 0.3181]], "relaxed_in": "r²SCAN+rVV10", "starting_structure": "a calculated one from the Alexandria database"}, "ground_state": {"method": "r²SCAN+rVV10", "program": "dft", "energy_above_hull_meV_per_atom": 58, "band_gap_eV": 0.21, "band_gap_with_spin_orbit_eV": 0.2, "magnetic_order": "none"}, "notes_on_the_results": {"notes": ["The coupling changes the ground state's gap by at most a third, and on average narrows its direct gaps by under a third of the least one, so the bands are taken not to be inverted by it.", "The remaining notes are on the crystal's structure and ground state.", "The crystal's strongest bonds, judged by their lengths, formed layers before its relaxation, and now form a three-dimensional network."]}, "run_times": {"this_property": ["HSE06 single point with band energies, 2 runs (4 atoms, 144 k-points): 14 s (bands at 2 k-points) and 16 s (bands at 6 k-points) on 16 vCPUs (AMD EPYC).", "HSE06+SOC single point (4 atoms, 144 k-points): 46 s on 16 vCPUs (AMD EPYC).", "HSE06+SOC single point with band energies (4 atoms, 144 k-points, bands at 6 k-points): 1.9 min on 16 vCPUs (AMD EPYC).", "Together these used 51 vCPU-minutes."]}}